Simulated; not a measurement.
{"formula": "BiSn4Te7", "space_group": "P-3m1", "property": "electric field gradients and quadrupole couplings", "method": {"name": "r²SCAN+rVV10", "program": "dft", "known_error": "In our tests on 74 crystals, 83 quadrupole couplings of various elements lay typically 10% from the measured ones, and within 25% four times in five, though small ones can be far off."}, "notes": ["The gradients are for atoms at rest. Vzz is the tensor's principal value of largest size. A coupling is the size of eQVzz/h, for the isotope's tabulated quadrupole moment Q (Stone, IAEA, INDC(NDS)-0833, 2021, and for Bi arXiv:2503.19488). A site's number counts its element's sites in the structure's order. The gradients are calculated with harder PAW data than usual, which can change the gradients at elements other than Bi by about a tenth.", "Spin–orbit coupling is left out, which can move the gradients at and beside Bi, Sn and Te. In our tests it moved some heavy elements' by next to nothing, and Bi's in Bi₂Se₃ by over half."], "caution": "Some of these results are doubtful; see the notes after them.", "values": {"sites": {"Bi": {"Vzz_1e21_V_per_m2": 6.54, "asymmetry": 0.0, "Vzz_axis": "along c", "isotope": "209Bi", "quadrupole_coupling_size_MHz": 66.8, "highest_NQR_line_MHz": 11.1}, "Sn1": {"Vzz_1e21_V_per_m2": null}, "Sn2": {"Vzz_1e21_V_per_m2": 0.28, "asymmetry": 0.0}, "Te1": {"Vzz_1e21_V_per_m2": null}, "Te2": {"Vzz_1e21_V_per_m2": 2.95, "asymmetry": 0.0}, "Te3": {"Vzz_1e21_V_per_m2": -7.31, "asymmetry": 0.0}, "Te4": {"Vzz_1e21_V_per_m2": 9.61, "asymmetry": 0.0}}}, "structure": {"cell": {"a": 4.295, "c": 24.372}, "sites": [["Bi", "1a", 0, 0, 0], ["Sn", "2d", "1/3", "2/3", 0.1683], ["Sn", "2d", "1/3", "2/3", 0.4212], ["Te", "1b", 0, 0, 0.5], ["Te", "2c", 0, 0, 0.2344], ["Te", "2d", "1/3", "2/3", 0.6456], ["Te", "2d", "1/3", "2/3", 0.9213]], "relaxed_in": "r²SCAN+rVV10", "starting_structure": "a calculated one from the Alexandria database"}, "ground_state": {"method": "r²SCAN+rVV10", "program": "dft", "energy_above_hull_meV_per_atom": 9, "magnetic_order": "none"}, "notes_on_the_results": {"notes": ["In 10²¹ V/m², Vzz comes out as −0.37 (asymmetry 0.00) at Sn1 and −0.93 (asymmetry 0.00) at Te1. That isn't given as a value, since it changes much with the k-points.", "At Bi, a coarser mesh of k-points changes the gradient by 12%.", "By Löwdin's projections, Bi's p orbital along the axis of Vzz holds 0.87 electrons, and the two across it 0.90 each on average. These counts move charge from anions to cations, so they compare only between sites with like neighbours, and to about 0.03 electron. In our tests an imbalance of under 0.2 electron followed the gradient poorly.", "At Sn2, Te2, Te3 and Te4, a coarser mesh of k-points may change the gradient by up to a quarter, or by 0.04 × 10²¹ V/m² where it is small."]}, "run_times": {"this_property": ["r²SCAN+rVV10 single point with electric field gradients, 2 runs (12 atoms, 800 eV cutoff): 21 s (288 k-points) and 41 s (576 k-points) on 16 vCPUs (AMD EPYC).", "r²SCAN+rVV10 single point (12 atoms, 288 k-points): 16 s on 16 vCPUs (AMD EPYC).", "Together these used 21 vCPU-minutes."]}}